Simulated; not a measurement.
{"material": "amorphous Cu₆₇W₃₃", "nominal_atomic_percent": {"Cu": 67.0, "W": 33.0}, "how_its_cells_were_made": "The learned potential PET-MAD-S 1.6 cooled 6 melts of about 100 atoms (starting temperature 2000 to 2400 K) at 16 to 54 K/ps, with its pressure corrected to DFT's, to 45% of their starting temperature, and then to 300 K in a few ps. VASP, in r²SCAN at one k-point, without spin, then relaxed each glass's atoms and volume at 0 K. So fast a quench leaves more disorder than a real glass has, and the composition may really crystallise or unmix.", "caution": "Some of these results are doubtful; see the notes after them.", "cell": "Number 2 of 6. One cell's values scatter about the glass's.", "atoms_in_the_cell": {"Cu": 68, "W": 33}, "structure": {"method": "A learned potential's quench, relaxed in r²SCAN by VASP.", "cubic_cell_side_angstrom": 11.045, "positions_angstrom": {"Cu": [[4.89, 10.37, 9.55], [4.5, 4.96, 6.51], [1.99, 7.56, 1.21], [8.68, 1.0, 9.06], [0.19, 0.95, 8.11], [9.01, 4.47, 0.01], [6.45, 6.23, 0.26], [5.91, 6.76, 7.24], [4.92, 4.81, 1.75], [9.39, 0.07, 6.9], [9.36, 9.79, 9.02], [6.31, 3.98, 10.74], [4.05, 1.54, 9.18], [6.24, 6.95, 2.73], [0.74, 3.48, 7.75], [5.79, 8.04, 9.53], [7.25, 10.33, 10.17], [3.86, 9.51, 0.8], [6.34, 1.55, 9.99], [4.93, 5.71, 9.44], [6.06, 2.28, 1.3], [7.85, 8.06, 7.81], [4.77, 7.15, 5.06], [1.74, 2.23, 9.61], [1.91, 8.44, 7.24], [3.45, 6.57, 3.06], [7.02, 1.89, 7.61], [10.26, 2.78, 9.53], [5.68, 2.95, 5.95], [2.89, 4.35, 8.65], [8.76, 9.13, 5.8], [9.04, 6.27, 6.5], [0.77, 9.72, 8.86], [0.4, 3.25, 0.52], [2.06, 1.53, 0.95], [4.57, 8.8, 3.09], [10.4, 8.09, 7.66], [7.08, 10.35, 7.78], [9.83, 6.47, 9.72], [9.39, 2.51, 7.11], [3.82, 2.56, 2.21], [3.84, 3.43, 10.83], [5.86, 2.73, 3.6], [7.29, 4.58, 7.03], [0.68, 4.83, 9.74], [2.44, 6.98, 5.45], [2.76, 5.87, 10.56], [3.48, 2.63, 7.19], [5.39, 3.54, 8.48], [7.48, 5.9, 9.12], [0.66, 6.02, 7.23], [4.37, 7.16, 0.85], [4.34, 0.85, 0.45], [2.48, 10.82, 10.23], [8.15, 8.1, 10.26], [6.47, 10.98, 1.25], [7.93, 3.42, 9.16], [2.39, 4.6, 1.54], [3.88, 4.32, 3.97], [6.41, 8.64, 0.92], [7.36, 7.25, 5.17], [9.68, 4.73, 8.12], [3.29, 6.6, 7.85], [3.24, 8.36, 9.77], [2.54, 0.02, 7.74], [3.36, 11.03, 2.58], [1.18, 7.21, 9.3], [1.41, 0.35, 3.8]], "W": [[8.61, 1.87, 0.47], [6.07, 9.3, 5.5], [6.35, 5.1, 4.47], [9.04, 5.92, 3.76], [11.02, 5.8, 1.1], [10.88, 0.42, 10.63], [1.7, 8.76, 3.64], [9.93, 3.75, 2.61], [3.66, 1.69, 4.75], [8.07, 1.26, 2.88], [1.1, 10.12, 1.41], [3.22, 10.06, 5.3], [1.42, 1.76, 5.97], [8.12, 3.31, 4.86], [5.61, 0.09, 3.73], [10.79, 7.56, 5.08], [8.6, 6.83, 1.34], [7.42, 0.65, 5.43], [7.42, 4.35, 2.18], [2.09, 4.41, 5.77], [10.78, 8.54, 10.93], [0.55, 10.17, 5.99], [7.66, 9.29, 3.21], [10.22, 1.61, 4.69], [4.43, 9.03, 7.41], [10.71, 1.27, 2.06], [1.04, 5.67, 3.57], [10.57, 7.99, 2.46], [1.45, 2.98, 3.42], [10.09, 10.21, 3.76], [10.62, 4.21, 5.45], [9.03, 10.11, 1.1], [4.98, 0.5, 6.81]]}}, "density": {"method": "The volume that VASP's r²SCAN gave after the learned potential's quench.", "known_error": "Against 31 measured amorphous metals it was 3% high on average, and its root-mean-square error in a change was 9%.", "g_per_cm3": 12.8}, "resistivity": {"method": "Calculated by the Kubo–Greenwood formula, in r²SCAN without spin, by our plane-wave PAW DFT code, at 500 eV on a shifted 3×3×3 mesh. The formula's delta function is broadened to a half-width of 0.1 eV at 1/e of its height. The conductivity is averaged over the axes. The structure is VASP's relaxed one, with no thermal motion, so the temperature enters only by the Fermi function. Spin–orbit coupling, localisation beyond the cell, and a real sample's impurities, voids and surfaces are left out.", "known_error": "It narrowly missed our bar on 93 measured amorphous metals with under 40% of Mn, Fe and Co. It was about 10% low on average, and the root-mean-square error of the logarithm was 26% (32% among films), against 53% for one constant. By a split made afterwards, the 71 that are based on transition metals give 21% against 28%, with 83% of clearly different pairs in the right order, where our bar is 85%. All ten that measure over 300 µΩ cm came out at 0.4 to 0.7 of that. Only one of the 93 held nitrogen, and none was a boride or phosphide of an early transition metal.", "at_300_k_microohm_cm": 135.0, "at_other_broadenings_microohm_cm": {"0.05 eV": 152.0, "0.2 eV": 126.0, "0.4 eV": 124.0}, "notes_on_the_results": {"cautions": ["Among the checked alloys that were calculated at 100 to 200 µΩ cm, one constant did as well as this method (22%), so a small difference from another such alloy may not be real."]}}, "density_of_states": {"method": "Our sums over the same levels, in r²SCAN without spin, by our plane-wave PAW DFT code, each broadened by exp(−x²/s²) with s = 0.15 eV, and counting both spins.", "known_error": "It wasn't checked against measurements. A measured Sommerfeld coefficient is larger than the bare one, by the electrons' coupling to vibrations and spins.", "at_the_fermi_level_per_ev_and_atom": 0.48}, "notes_on_the_results": {"caution": ["Some or all of this alloy's cells have partly unmixed, into domains about as wide as a cell. So the values can depend on the cell's size, and needn't be a uniform glass's."]}, "run_times": ["r²SCAN ground state and Kubo–Greenwood sums in our DFT code (101 atoms): 311 s on 16 vCPUs (AMD EPYC)."]}